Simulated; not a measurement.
{"formula": "Cs2Rb3KH6", "space_group": "C2/m", "property": "electric field gradients and quadrupole couplings", "method": {"name": "r²SCAN+rVV10", "program": "dft", "known_error": "In our tests on 74 crystals, 83 quadrupole couplings of various elements lay typically 10% from the measured ones, and within 25% four times in five, though small ones can be far off."}, "notes": ["The gradients are for atoms at rest. Vzz is the tensor's principal value of largest size. A coupling is the size of eQVzz/h, for the isotope's tabulated quadrupole moment Q (Stone, IAEA, INDC(NDS)-0833, 2021). A site's number counts its element's sites in the structure's order.", "Our tests had no ²H.", "The remaining notes are on the crystal's structure and ground state.", "The gap in r²SCAN+rVV10 is typically 20 to 30% too narrow, by our tests."], "caution": "Some of these results are doubtful; see the notes after them.", "structure": {"cell": {"a": 18.569, "b": 4.235, "c": 8.548, "beta": 103.29}, "sites": [["Cs", "4i", 0.3324, 0, 0.167], ["Rb", "2a", 0, 0, 0], ["Rb", "4i", 0.3351, 0, 0.6619], ["K", "2c", 0, 0, 0.5], ["H", "4i", 0.1609, 0, 0.0955], ["H", "4i", 0.1618, 0, 0.571], ["H", "4i", 0.4976, 0, 0.7368]], "relaxed_in": "r²SCAN+rVV10", "starting_structure": "a calculated one from the Alexandria database"}, "values": {"sites": {"Cs": {"Vzz_1e21_V_per_m2": 2.7, "asymmetry": 0.84, "isotope": "133Cs", "quadrupole_coupling_size_MHz": 0.224, "highest_NQR_line_MHz": 0.044}, "Rb1": {"Vzz_1e21_V_per_m2": -2.98, "asymmetry": 0.43, "isotope": "87Rb", "quadrupole_coupling_size_MHz": 9.62, "highest_NQR_line_MHz": 4.96}, "Rb2": {"Vzz_1e21_V_per_m2": -1.62, "asymmetry": 0.69, "isotope": "87Rb", "quadrupole_coupling_size_MHz": 5.21, "highest_NQR_line_MHz": 2.81}, "K": {"Vzz_1e21_V_per_m2": 0.59, "asymmetry": 0.02, "Vzz_axis": "at 53° to the line to its nearest atom, an H", "isotope": "39K", "quadrupole_coupling_size_MHz": 0.858, "highest_NQR_line_MHz": 0.429}, "H1": {"Vzz_1e21_V_per_m2": 0.007, "asymmetry": 0.7, "isotope": "2H", "quadrupole_coupling_size_MHz": 0.0005, "highest_NQR_line_MHz": 0.0005}, "H2": {"Vzz_1e21_V_per_m2": -0.029, "asymmetry": 0.07, "isotope": "2H", "quadrupole_coupling_size_MHz": 0.002, "highest_NQR_line_MHz": 0.0015}, "H3": {"Vzz_1e21_V_per_m2": 0.023, "asymmetry": 0.05, "isotope": "2H", "quadrupole_coupling_size_MHz": 0.0016, "highest_NQR_line_MHz": 0.0012}}}, "ground_state": {"method": "r²SCAN+rVV10", "program": "dft", "energy_above_hull_meV_per_atom": 13, "magnetic_order": "none"}, "notes_on_the_results": {"notes": ["Where the asymmetry is near 1, Vzz's sign and axis say little."]}, "run_times": {"this_property": ["r²SCAN+rVV10 single point with electric field gradients (12 atoms, 135 k-points): 10 s on 16 vCPUs (Intel Xeon)."]}}